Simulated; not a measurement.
{"formula": "VCl2", "space_group": "P-3m1", "property": "relaxed structure and ground state", "method": {"name": "r²SCAN0", "program": "dft", "in_general": "The crystal is relaxed with density functional theory in a plane-wave PAW code, using r²SCAN0, a hybrid of r²SCAN with a quarter of exact exchange, with spin. DFT starts from a learned potential's guess (PET-MAD or PET-OMat) where that lies near the starting structure, and from the starting structure too where the guess goes far. A few collinear magnetic orders are tried wherever a moment survives, and the relaxation keeps the starting symmetry unless such an order lowers it. All this is at 0 K, for perfectly ordered crystals, without zero-point energy, spin–orbit coupling, a Hubbard U or long-range dispersion forces. Here r²SCAN relaxes each crystal first and searches its magnetic orders. r²SCAN0 then relaxes it again on a coarser k-mesh, and its energy is corrected to the usual mesh by the change that r²SCAN shows between the two. In HSE06, where we tested it, that leaves an error of about 2 meV per atom in an insulator, and up to 20 in a metal. Where both functionals give a crystal no moments and a gap of over 0.15 eV, and r²SCAN shows that the coarser mesh displaces its structure, that is corrected in the same way."}, "values": {"volume_Å3_per_atom": 23.0, "density_g_per_cm3": 2.93, "formation_energy_eV_per_atom": -2.26, "band_gap_eV": 5.94, "least_direct_gap_eV": 5.95, "magnetic_order": "antiferromagnetic", "net_spin_moment_μB_per_formula_unit": 0.0, "largest_atomic_spin_moment_μB": 2.52}, "structure": {"cell": {"a": 3.614, "c": 6.1}, "sites": [["V", "1a", 0, 0, 0], ["Cl", "2d", "1/3", "2/3", 0.2254]], "relaxed_in": "r²SCAN0", "starting_structure": "a calculated one from the Materials Project", "before_relaxation": {"space_group": "P-3m1", "cell": {"a": 3.639, "c": 6.091}, "sites": [["V", "1a", 0, 0, 0], ["Cl", "2d", "1/3", "2/3", 0.2217]]}}, "measured": ["Measured at an unlisted temperature: a = 3.600 Å and c = 5.830 Å (Acta Chemica Scandinavica 13, 2146, 1959; COD 1528165). The relaxed volume is 5.5% larger. Only the cell is compared, since that entry's coordinates are uncertain."], "notes_on_the_results": {"notes": ["Relaxed VCl₂: space group P-3m1, 3 atoms in the primitive cell, 23.00 Å³ per atom, 2.93 g/cm³", "Neighbours: V has 6 Cl at 2.50 Å [VCl₆ octahedron]. Cl has 3 V at 2.50 Å. The shortest V–V distance is 3.61 Å.", "The strongest bonds, judged by their lengths, form layers, and the shortest contact between those is Cl–Cl at 3.95 Å.", "Formation energy: −2.260 eV per atom, from bcc V (space group Im-3m, ferromagnetic in the lowest state that our search found in r²SCAN0, unlike the real metal) and Cl₂ molecules.", "Magnetism: antiferromagnetic, with no net moment. Spins are opposed in 2/3 of the V–V pairs at 3.61 Å. The moments within atomic spheres, whose radii are about 0.4 of each atom's shortest bond and so grow with it, are V ±2.52 μB. r²SCAN searched the magnetic orders from nine collinear starts, and its best with opposed spins was then relaxed in r²SCAN0, as were parallel spins. In r²SCAN0 it lies 19.8 meV per V below them. In r²SCAN itself, the best order with opposed spins lies 48 meV per V below parallel spins.", "This order strains the crystal by up to 0.5% and shifts atoms by up to 0.02 Å, which is averaged out in the structure above.", "r²SCAN had relaxed the crystal to 22.45 Å³ per atom.", "Band gap (r²SCAN0): 5.94 eV, indirect. The least direct gap is 5.95 eV. That is in the zone of the magnetic cell, which is 4 times as large as the crystal's primitive cell and folds its bands. On this structure r²SCAN's gap is 2.51 eV, and direct."]}, "run_times": {"this_calculation": ["r²SCAN single point, 14 runs: from 5 s (3 atoms, 196 k-points, spin-polarised) to 17 s (12 atoms, 48 k-points, spin-polarised, light settings) on 4 vCPUs (Intel Xeon), summing to 1.8 min.", "r²SCAN single point, 2 runs (12 atoms, spin-polarised): 4 s (48 k-points, light settings) and 5 s (126 k-points) on 16 vCPUs.", "r²SCAN relaxation, 3 runs (spin-polarised): from 9 s (3 atoms, 196 k-points, 7 steps) to 27 s (6 atoms, 64 k-points, 8 steps) on 4 vCPUs (Intel Xeon), summing to 46 s.", "r²SCAN relaxation, 3 runs (spin-polarised): from 8 s (12 atoms, 36 k-points, 7 steps) to 13 s (12 atoms, 288 k-points, 2 steps) on 16 vCPUs, summing to 33 s.", "r²SCAN0 single point, 2 runs (spin-polarised): 30 s (3 atoms, 192 k-points) and 94 s (12 atoms, 48 k-points) on 16 vCPUs (Intel Xeon).", "PBEsol+U single point, 2 runs (spin-polarised): 7 s (3 atoms, 48 k-points) and 10 s (12 atoms, 8 k-points) on 4 vCPUs (Intel Xeon).", "r²SCAN0 single point, 2 runs (spin-polarised): 14 s (3 atoms, 192 k-points) and 2.2 min (12 atoms, 48 k-points) on 16 vCPUs (AMD EPYC).", "r²SCAN0 relaxation, 2 runs (spin-polarised): 57 s (3 atoms, 192 k-points, 8 steps) and 81 s (12 atoms, 48 k-points, 7 steps) on 16 vCPUs.", "r²SCAN single point with band energies, 3 runs (12 atoms, 126 k-points, spin-polarised): from 10 s (bands at 77 k-points) to 10 s (bands at 15 k-points) on 16 vCPUs (AMD EPYC), summing to 30 s.", "r²SCAN0 single point with band energies (12 atoms, 36 k-points, bands at 6 k-points, spin-polarised): 38 s on 16 vCPUs (AMD EPYC).", "Together these used 2.5 vCPU-hours."]}}